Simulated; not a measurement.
{"formula": "Ti2PdPt3", "space_group": "Cmmm", "property": "magnetic ground state among collinear orders", "method": {"name": "r²SCAN", "program": "dft", "known_error": "On metals with no moment on V to Ni or in an f shell in our tests, it told rightly whether a magnet has a net moment or is an antiferromagnet in 4 of 7, gave moments to 7 of 18 that have no magnetic order, and made weak magnets' moments several times too large. Its competing phases and elements may have used any of our builds. Put on one zero, their energies agreed within 0.13 meV per atom in nine of ten, but about one magnetic run in fifty ended in another state."}, "notes": ["The moments are spins alone, and a site's is that within a sphere whose radius is about 0.4 of its atom's shortest bond.", "The values with spin–orbit coupling rest on a further run, with no atom moved and the spins started along c. All the others leave it out.", "The polarisation is averaged over about 0.1 eV.", "r²SCAN can give a metal moments that are too large, or that the real one lacks, and can choose the wrong order."], "caution": "Some of these results are doubtful; see the notes after them.", "structure": {"cell": {"a": 3.966, "b": 11.89, "c": 3.849}, "sites": [["Ti", "4i", 0, 0.338, 0], ["Pd", "2a", 0, 0, 0], ["Pt", "2c", 0.5, 0, 0.5], ["Pt", "4j", 0, 0.169, 0.5]], "relaxed_in": "r²SCAN", "starting_structure": "a calculated one from the Alexandria database"}, "values": {"magnetic_order": "ferromagnetic", "kind_of_order_is_decided_in_this_method": true, "net_moment_μB_per_formula_unit": 1.27, "magnetisation_T": 0.16, "site_moments_μB": {"Ti": 0.52}, "spin_polarisation_at_fermi_level_percent": 50, "with_spin_orbit": {"sizes_of_spin_moments_μB": {"Ti": 0.5}, "net_spin_moment_μB_per_formula_unit": 1.25}, "without_it_on_the_same_k_points": {"sizes_of_spin_moments_μB": {"Ti": 0.51}, "net_spin_moment_μB_per_formula_unit": 1.26}, "list_of_orders": [{"order": "parallel spins", "energy_meV_per_magnetic_atom": 0}, {"order": "spins opposed in none of the Ti–Ti pairs at 2.88 Å and 2/3 at 3.85 Å", "energy_meV_per_magnetic_atom": 2.8}, {"order": "spins opposed in none of the Ti–Ti pairs at 2.88 Å and all at 3.85 Å", "energy_meV_per_magnetic_atom": 3.6}, {"order": "spins opposed in none of the Ti–Ti pairs at 2.88 Å and 1/3 at 3.85 Å", "energy_meV_per_magnetic_atom": 6.1}]}, "ground_state": {"method": "r²SCAN", "program": "dft", "energy_above_hull_meV_per_atom": 54}, "notes_on_the_results": {"notes": ["By their coarse meshes of k-points, the list's energies can be several meV off.", "This is the lowest state found from 13 collinear starts. The list's distances and energies, per Ti, are from rougher runs with fewer k-points, on the structure relaxed from parallel spins. With the full k-points, and relaxed only where that promised a gain, the best other state lies 4.2 meV per Ti higher. The list leaves out further states, from +32 up."]}}